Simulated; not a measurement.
{"series": "on hydroxylated monoclinic HfO₂(-111), with 2.3 terminal OH and 2.3 bridging OH per nm²: a precursor of Hf binds at O–H and loses OMe as MeOH", "what_changes": "the rest of the precursor", "about": "These values are gathered from the members' own records, and the series may have further members that aren't given here. A pair of members is compared in the methods that have both. The methods disagree on it if two put it in opposite orders, each by more than any stated margin, and it's otherwise too close to tell if one is within that margin. Signs are counted likewise. A percentage is null where the mean size is within the margin. Agreement between methods doesn't show that they're right.", "quantities": [{"quantity": "the barrier from the lowest earlier minimum on the surface to the saddle, in eV", "methods_and_checks": ["Plane-wave PAW DFT on slabs in the DFT code, with no zero-point terms. A learned potential proposed the structures, r²SCAN+rVV10 converged them, and any other method is a single point on those. This sort of step missed our check against measurements. Against 4 measured apparent activation energies, of silanes with silica's OH and of water with Al–CH₃, with zero-point terms added, r²SCAN+rVV10 was off by 0.27 eV on average (31% of their mean size), and too low in 2. On the same structures the error was 0.26 eV (30%) in HSE06-D3(BJ), 0.28 eV (33%) in rev-vdW-DF2, 0.48 eV (56%) in RPBE. Of 5 differences over 0.3 eV between those cases, r²SCAN+rVV10 had the right sign in 3, and was off by 0.45 eV (55%) on average. One reference was measured in supercritical CO₂, and one is our slope through two measured rates. No barrier of a metal precursor, or on a nitride, was checked. As a rough test of energies, one molecule's ligand exchanges in r²SCAN+rVV10 released this share of a whole cycle's measured heat, which includes the film's condensation: 72% for Al₂O₃. RPBE has no dispersion term, so can put a state that dispersion binds, as it does a large adsorbed molecule, far too high. The methods' agreement is therefore also counted without it."], "members": [{"member": "Hf(MeCp)₂Me(OMe)", "note": "Its own record lists a doubt.", "HSE06-D3(BJ)": 0.66, "rev-vdW-DF2": 0.49, "RPBE": 0.46, "ωB97M-V": 0.65}, {"member": "Hf(OMe)₄ monomer", "r²SCAN+rVV10": 0.72, "HSE06-D3(BJ)": 0.7, "rev-vdW-DF2": 0.64, "RPBE": 0.4, "ωB97M-V": 0.82}]}, {"quantity": "the largest rise on the whole way from the reactants to the products, any desorption included, in eV", "methods_and_checks": ["Plane-wave PAW DFT on slabs in the DFT code, with no zero-point terms. A learned potential proposed the structures, r²SCAN+rVV10 converged them, and any other method is a single point on those. This sort of step missed our check against measurements. Against 4 measured apparent activation energies, of silanes with silica's OH and of water with Al–CH₃, with zero-point terms added, r²SCAN+rVV10 was off by 0.27 eV on average (31% of their mean size), and too low in 2. On the same structures the error was 0.26 eV (30%) in HSE06-D3(BJ), 0.28 eV (33%) in rev-vdW-DF2, 0.48 eV (56%) in RPBE. Of 5 differences over 0.3 eV between those cases, r²SCAN+rVV10 had the right sign in 3, and was off by 0.45 eV (55%) on average. One reference was measured in supercritical CO₂, and one is our slope through two measured rates. No barrier of a metal precursor, or on a nitride, was checked. As a rough test of energies, one molecule's ligand exchanges in r²SCAN+rVV10 released this share of a whole cycle's measured heat, which includes the film's condensation: 72% for Al₂O₃. RPBE has no dispersion term, so can put a state that dispersion binds, as it does a large adsorbed molecule, far too high. The methods' agreement is therefore also counted without it."], "members": [{"member": "Hf(MeCp)₂Me(OMe)", "note": "Its own record lists a doubt.", "HSE06-D3(BJ)": 0.66, "rev-vdW-DF2": 0.49, "RPBE": 1.8, "ωB97M-V": 0.65}, {"member": "Hf(OMe)₄ monomer", "r²SCAN+rVV10": 1.16, "HSE06-D3(BJ)": 1.05, "rev-vdW-DF2": 0.97, "RPBE": 0.4, "ωB97M-V": 1.17}]}, {"quantity": "the saddle's energy from the gas, in eV", "methods_and_checks": ["Plane-wave PAW DFT on slabs in the DFT code, with no zero-point terms. A learned potential proposed the structures, r²SCAN+rVV10 converged them, and any other method is a single point on those. This sort of step missed our check against measurements. Against 4 measured apparent activation energies, of silanes with silica's OH and of water with Al–CH₃, with zero-point terms added, r²SCAN+rVV10 was off by 0.27 eV on average (31% of their mean size), and too low in 2. On the same structures the error was 0.26 eV (30%) in HSE06-D3(BJ), 0.28 eV (33%) in rev-vdW-DF2, 0.48 eV (56%) in RPBE. Of 5 differences over 0.3 eV between those cases, r²SCAN+rVV10 had the right sign in 3, and was off by 0.45 eV (55%) on average. One reference was measured in supercritical CO₂, and one is our slope through two measured rates. No barrier of a metal precursor, or on a nitride, was checked. As a rough test of energies, one molecule's ligand exchanges in r²SCAN+rVV10 released this share of a whole cycle's measured heat, which includes the film's condensation: 72% for Al₂O₃. RPBE has no dispersion term, so can put a state that dispersion binds, as it does a large adsorbed molecule, far too high. The methods' agreement is therefore also counted without it."], "members": [{"member": "Hf(MeCp)₂Me(OMe)", "note": "Its own record lists a doubt.", "r²SCAN+rVV10": -0.98, "HSE06-D3(BJ)": -1.19, "rev-vdW-DF2": -0.59, "RPBE": 1.8, "ωB97M-V": -1.03}, {"member": "Hf(OMe)₄ monomer", "r²SCAN+rVV10": -3.49, "HSE06-D3(BJ)": -3.46, "rev-vdW-DF2": -2.88, "RPBE": -0.72, "ωB97M-V": -3.47}], "agreement": {"margin": 0.03, "all methods but RPBE": {"on_each_member's_sign": {"agree": 2, "disagree": 0}, "on_each_pair's_order": {"agree": 1, "disagree": 0}}, "all methods": {"on_each_member's_sign": {"agree": 1, "disagree": 1}, "on_each_pair's_order": {"agree": 1, "disagree": 0}}, "HSE06-D3(BJ) against r²SCAN+rVV10": {"on_each_member's_sign": {"agree": 2, "disagree": 0}, "on_each_pair's_order": {"agree": 1, "disagree": 0}, "mean_difference": -0.09, "mean_absolute_difference_as_percent_of_the_mean_size": 5.4, "mean_absolute_difference_in_changes_between_members_as_percent_of_their_mean_size": 9.6}, "rev-vdW-DF2 against r²SCAN+rVV10": {"on_each_member's_sign": {"agree": 2, "disagree": 0}, "on_each_pair's_order": {"agree": 1, "disagree": 0}, "mean_difference": 0.5, "mean_absolute_difference_as_percent_of_the_mean_size": 22.4, "mean_absolute_difference_in_changes_between_members_as_percent_of_their_mean_size": 8.8}, "ωB97M-V against r²SCAN+rVV10": {"on_each_member's_sign": {"agree": 2, "disagree": 0}, "on_each_pair's_order": {"agree": 1, "disagree": 0}, "mean_difference": -0.015, "mean_absolute_difference_as_percent_of_the_mean_size": 1.6, "mean_absolute_difference_in_changes_between_members_as_percent_of_their_mean_size": 2.8}, "RPBE against r²SCAN+rVV10": {"on_each_member's_sign": {"agree": 1, "disagree": 1}, "on_each_pair's_order": {"agree": 1, "disagree": 0}, "mean_difference": 2.78, "mean_absolute_difference_as_percent_of_the_mean_size": 124.2, "mean_absolute_difference_in_changes_between_members_as_percent_of_their_mean_size": 0.4}}}, {"quantity": "the adsorption energy, in eV", "methods_and_checks": ["Plane-wave PAW DFT on slabs in the DFT code, with no zero-point terms. A learned potential proposed the structures, r²SCAN+rVV10 converged them, and any other method is a single point on those. This sort of step missed our check against measurements. Against 4 measured apparent activation energies, of silanes with silica's OH and of water with Al–CH₃, with zero-point terms added, r²SCAN+rVV10 was off by 0.27 eV on average (31% of their mean size), and too low in 2. On the same structures the error was 0.26 eV (30%) in HSE06-D3(BJ), 0.28 eV (33%) in rev-vdW-DF2, 0.48 eV (56%) in RPBE. Of 5 differences over 0.3 eV between those cases, r²SCAN+rVV10 had the right sign in 3, and was off by 0.45 eV (55%) on average. One reference was measured in supercritical CO₂, and one is our slope through two measured rates. No barrier of a metal precursor, or on a nitride, was checked. As a rough test of energies, one molecule's ligand exchanges in r²SCAN+rVV10 released this share of a whole cycle's measured heat, which includes the film's condensation: 72% for Al₂O₃. RPBE has no dispersion term, so can put a state that dispersion binds, as it does a large adsorbed molecule, far too high. The methods' agreement is therefore also counted without it."], "members": [{"member": "Hf(MeCp)₂Me(OMe)", "note": "Its own record lists a doubt.", "HSE06-D3(BJ)": -1.85, "rev-vdW-DF2": -1.08, "RPBE": 1.46, "ωB97M-V": -1.68}, {"member": "Hf(OMe)₄ monomer", "note": "In its adsorbed state a bond of the surface's own has already changed.", "r²SCAN+rVV10": -4.21, "HSE06-D3(BJ)": -4.15, "rev-vdW-DF2": -3.52, "RPBE": -1.13, "ωB97M-V": -4.28}]}, {"quantity": "the reaction energy, in eV", "methods_and_checks": ["Plane-wave PAW DFT on slabs in the DFT code, with no zero-point terms. A learned potential proposed the structures, r²SCAN+rVV10 converged them, and any other method is a single point on those. This sort of step missed our check against measurements. Against 4 measured apparent activation energies, of silanes with silica's OH and of water with Al–CH₃, with zero-point terms added, r²SCAN+rVV10 was off by 0.27 eV on average (31% of their mean size), and too low in 2. On the same structures the error was 0.26 eV (30%) in HSE06-D3(BJ), 0.28 eV (33%) in rev-vdW-DF2, 0.48 eV (56%) in RPBE. Of 5 differences over 0.3 eV between those cases, r²SCAN+rVV10 had the right sign in 3, and was off by 0.45 eV (55%) on average. One reference was measured in supercritical CO₂, and one is our slope through two measured rates. No barrier of a metal precursor, or on a nitride, was checked. As a rough test of energies, one molecule's ligand exchanges in r²SCAN+rVV10 released this share of a whole cycle's measured heat, which includes the film's condensation: 72% for Al₂O₃. RPBE has no dispersion term, so can put a state that dispersion binds, as it does a large adsorbed molecule, far too high. The methods' agreement is therefore also counted without it."], "members": [{"member": "Hf(MeCp)₂Me(OMe)", "note": "Its own record lists a doubt.", "r²SCAN+rVV10": -1.01, "HSE06-D3(BJ)": -1.32, "rev-vdW-DF2": -0.68, "RPBE": 0.9, "ωB97M-V": -1.16}, {"member": "Hf(OMe)₄ monomer", "r²SCAN+rVV10": -3.05, "HSE06-D3(BJ)": -3.1, "rev-vdW-DF2": -2.55, "RPBE": -1.06, "ωB97M-V": -3.11}], "agreement": {"margin": 0.03, "all methods but RPBE": {"on_each_member's_sign": {"agree": 2, "disagree": 0}, "on_each_pair's_order": {"agree": 1, "disagree": 0}}, "all methods": {"on_each_member's_sign": {"agree": 1, "disagree": 1}, "on_each_pair's_order": {"agree": 1, "disagree": 0}}, "HSE06-D3(BJ) against r²SCAN+rVV10": {"on_each_member's_sign": {"agree": 2, "disagree": 0}, "on_each_pair's_order": {"agree": 1, "disagree": 0}, "mean_difference": -0.18, "mean_absolute_difference_as_percent_of_the_mean_size": 8.9, "mean_absolute_difference_in_changes_between_members_as_percent_of_their_mean_size": 12.7}, "rev-vdW-DF2 against r²SCAN+rVV10": {"on_each_member's_sign": {"agree": 2, "disagree": 0}, "on_each_pair's_order": {"agree": 1, "disagree": 0}, "mean_difference": 0.415, "mean_absolute_difference_as_percent_of_the_mean_size": 20.4, "mean_absolute_difference_in_changes_between_members_as_percent_of_their_mean_size": 8.3}, "ωB97M-V against r²SCAN+rVV10": {"on_each_member's_sign": {"agree": 2, "disagree": 0}, "on_each_pair's_order": {"agree": 1, "disagree": 0}, "mean_difference": -0.105, "mean_absolute_difference_as_percent_of_the_mean_size": 5.2, "mean_absolute_difference_in_changes_between_members_as_percent_of_their_mean_size": 4.4}, "RPBE against r²SCAN+rVV10": {"on_each_member's_sign": {"agree": 1, "disagree": 1}, "on_each_pair's_order": {"agree": 1, "disagree": 0}, "mean_difference": 1.95, "mean_absolute_difference_as_percent_of_the_mean_size": 96.1, "mean_absolute_difference_in_changes_between_members_as_percent_of_their_mean_size": 3.9}}}]}